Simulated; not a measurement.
{"property": "migration barrier, by several methods", "host": "HfSiO4", "host_structure": "zircon-type", "defect": "interstitial C", "charge": 4, "unpaired_electrons": 0, "definition": "The highest point of the lowest path that was found on which the guest can travel without end in at least one direction, counted from the defect's lowest form (a form is a relaxed local minimum), at a fixed charge and spin. As for diffusion in equilibrium, the path needn't pass through that form, though a guest that starts there has to get out of it first. The guest may take a host atom's site while that atom stays beside it (within 3.3 Å for the lowest form, unless the path has a lower one, and about 4.7 Å on the way, or 0.3 Å more in the larger cell). It leaves out the energy to form the defect, and any trapping at others. That path is r²SCAN's, for travel along [0 0 1]. A rough first look in r²SCAN tried the charges +4, +2, 0 and −2. This one was taken as the lowest of those over part of the gap. It needn't be the stable one at a given Fermi level.", "in_every_method": "The structures are r²SCAN's, in fixed supercells on the host's r²SCAN lattice, and the other methods' values are at those. A method shares the doubts of those that it builds on. There is no zero-point, thermal or spin–orbit term, and the two functionals have no added dispersion term. The values are for supercells with no spin polarisation, and a state with opposite moments on two parts of the defect can be lower. A charged cell has a uniform background, and no correction, which would nearly cancel in a barrier.", "check_against_measurements": "The only measured barriers of interstitials in oxides were of H, Li and He in TiO₂, SnO₂ and In₂O₃. The methods agreed far better with each other than with those. The search can miss a lower form or path, which no later method would mend, and a measured barrier can include trapping or be along a harder direction.", "methods": [{"method": "r²SCAN", "program": "dft", "how": "Plane-wave PAW DFT, on the host's r²SCAN lattice, with the supercell fixed and all atoms free. Forms were relaxed from many starts and joined by climbing-image elastic bands, in r²SCAN at 420 eV, in 96 sites with one mean-value k-point. The search then went on from its low forms and hops in 324 sites with the Γ point. In all it took 170 relaxations and 132 bands in r²SCAN. r²SCAN's barrier is from single points on the deciding structures, at 520 eV with one mean-value k-point. Those runs were made earlier, and aren't among the times below.", "known_error": "It missed 5 measured barriers in oxides by 0.42 eV on average (at worst 1.16 too low).", "barrier_eV": 2.1}, {"method": "HSE06", "program": "dft", "how": "r²SCAN's value, plus the change from r²SCAN to HSE06 in self-consistent single points, in 96 sites at 520 eV with one mean-value k-point.", "known_error": "It missed 5 measured barriers in oxides by 0.44 eV on average (at worst 1.17 too low).", "barrier_eV": 2.06}, {"method": "RPA+ on r²SCAN's orbitals", "program": "dft", "how": "r²SCAN's value, plus the change from r²SCAN to exact exchange with random-phase correlation and a local short-range correction, evaluated once on r²SCAN's orbitals. That is for the whole cell of 96 sites at 500 eV, without the cores' correlation, at the one k-point (½, ½, 0).", "known_error": "It missed 5 measured barriers in oxides by 0.47 eV on average (at worst 1.16 too low). Another k-point moved its change by up to 0.24 eV in a test with a small gap, and by 0.03 or less in four others.", "barrier_eV": 2.2, "each_run_with_its_scf": ["34.2 minutes on 32 vCPUs, with 26 GiB", "29.1 minutes on 32 vCPUs, with 26 GiB"]}, {"method": "RPA+ on HSE06's orbitals", "program": "dft", "how": "HSE06's value, plus the change from HSE06 to exact exchange with random-phase correlation and a local short-range correction, evaluated once on HSE06's orbitals. That is for the whole cell of 96 sites at 500 eV, without the cores' correlation, at the one k-point (½, ½, 0).", "known_error": "It missed 5 measured barriers in oxides by 0.47 eV on average (at worst 1.16 too low). Other k-points moved its change by up to 0.05 eV in five hops in Si and Ge.", "barrier_eV": 2.2, "each_run_with_its_scf": ["38.3 minutes on 32 vCPUs, with 40 GiB", "40.1 minutes on 32 vCPUs, with 40 GiB"]}, {"method": "CCSD(T) embedded in RPA+", "program": "dft", "how": "The value in RPA+ on HSE06's orbitals, plus the change when coupled cluster with singles, doubles and perturbative triples replaces it for a region around the defect, in the same cell and at the same k-point. It keeps about 8 to 11 virtual natural orbitals for each occupied one, with an MP2 correction for more. The rest of the crystal stays in RPA+.", "known_error": "It missed 5 measured barriers in oxides by 0.46 eV on average (at worst 1.13 too low). A larger region or more virtual orbitals moved it by up to 0.03 eV in five simple closed-shell hops.", "why_null": "It wasn't run, since a region of whole shells, with all the nearest neighbours of the atoms that change, would have over about 48 occupied orbitals, the limit that was set for these machines' memory.", "barrier_eV": null}], "structures": {"about": "r²SCAN's places in the smaller cell, in Å, of the atoms near the change, at the minimum and then at the saddle, where like atoms are paired by nearness. The saddle needn't lie beside the minimum, so the arrows needn't show a single hop, and an atom's periodic image may be nearer to the guest than the place that is shown.", "unit_cell_ang": [[6.582, 0.0, 0.0], [0.0, 6.582, 0.0], [0.0, 0.0, 5.971]], "supercell_ang": [[-6.582, 6.582, 5.971], [6.582, -6.582, 5.971], [6.582, 6.582, -5.971]], "atoms": ["C 0.00 0.00 0.00 → -0.20 -0.10 -0.44", "O 1.20 -2.93 2.70 → 1.35 -2.63 2.00", "O -2.01 -2.98 -3.94 → -1.94 -2.66 -3.25", "Si 2.64 -2.18 0.14 → 1.56 -1.68 0.60", "Si -1.86 -1.05 -1.42 → -2.00 -1.66 -1.83", "O 0.93 0.34 -0.74 → 0.91 0.43 -0.84", "O 0.05 -0.65 1.07 → 0.01 -1.00 0.60", "O -1.33 0.27 -0.39 → -1.38 0.41 -0.28", "O 1.55 -2.18 -1.02 → 1.69 -2.23 -0.87", "O 2.65 -1.09 1.29 → 2.58 -0.65 1.26", "O -3.11 -0.81 -2.37 → -3.09 -0.66 -2.46", "O -1.97 -2.09 -0.21 → -2.18 -2.22 -0.35", "O -0.66 -1.11 -2.48 → -0.50 -1.03 -1.95", "Si 1.26 -4.16 1.67 → 1.38 -4.25 1.54", "Si -1.97 -4.16 -2.84 → -1.92 -4.26 -2.75", "O 2.59 -3.80 0.65 → 2.63 -4.36 0.53", "O 4.25 -2.15 -0.38 → 4.62 -2.10 -0.25", "Hf -1.91 -0.94 -4.36 → -1.97 -0.72 -4.49", "Hf 1.42 -0.88 3.17 → 1.47 -0.72 3.30", "Hf -1.94 -4.20 -5.83 → -1.92 -4.25 -5.95", "Hf 1.35 -4.20 4.62 → 1.39 -4.25 4.75", "O -1.95 -5.39 -3.89 → -1.91 -5.24 -4.01", "O -1.89 -2.15 -6.25 → -1.89 -2.12 -6.21", "O 1.41 -2.12 5.02 → 1.37 -2.12 5.00", "O 1.42 -5.39 2.67 → 1.38 -5.22 2.80", "O 0.11 2.44 0.60 → 0.18 2.53 0.59", "O 0.17 -4.21 0.49 → 0.16 -4.31 0.50", "O -0.74 -4.14 -1.79 → -0.70 -4.30 -1.72", "O -3.15 -4.18 -1.74 → -3.16 -4.39 -1.73", "O -0.72 -4.24 4.22 → -0.66 -4.13 4.18", "O -4.04 -4.22 -5.44 → -3.96 -4.15 -5.42", "Hf -2.04 -0.96 1.74 → -2.03 -0.95 1.62", "Si 4.63 -0.81 -1.38 → 4.68 -0.91 -1.35", "O -0.69 -0.90 3.50 → -0.65 -0.95 3.44", "O 0.14 -4.20 -5.44 → 0.14 -4.14 -5.38", "O 4.72 -2.97 2.00 → 4.57 -2.93 2.04", "O 3.42 -4.32 -1.73 → 3.48 -4.25 -1.79", "O -3.98 -0.91 -4.73 → -4.00 -0.85 -4.78", "O -0.71 2.49 -1.76 → -0.71 2.51 -1.78", "Hf 1.28 -4.28 -1.49 → 1.41 -4.30 -1.40", "Hf 4.75 -0.83 1.77 → 4.70 -0.86 1.64", "O 3.46 -4.19 4.19 → 3.43 -4.16 4.22", "O -1.96 1.16 1.99 → -1.89 1.13 2.03", "Hf 1.39 -0.97 -2.93 → 1.45 -0.95 -2.83", "O 0.17 -0.91 -4.78 → 0.13 -0.96 -4.67", "O 3.40 -0.72 -2.41 → 3.45 -0.83 -2.40", "Hf 4.80 -4.33 0.14 → 4.69 -4.16 0.10", "Hf 1.36 2.48 -1.34 → 1.36 2.48 -1.36", "Hf -1.94 2.52 0.14 → -1.89 2.48 0.16", "O -5.18 -2.98 -3.24 → -5.10 -2.93 -3.24", "O -1.92 -3.00 2.08 → -1.88 -2.99 2.01", "O 3.48 -0.88 3.59 → 3.48 -0.86 3.58", "Si 1.36 2.39 1.64 → 1.41 2.45 1.64", "O 4.71 0.26 -0.20 → 4.74 0.31 -0.29", "O 1.38 1.15 2.69 → 1.31 1.22 2.72"]}, "run_times": ["r²SCAN single point, in the DFT code, 2 runs (97 atoms): 13 to 14 s each on 16 vCPUs (AMD EPYC).", "HSE06 single point, in the DFT code, 2 runs (97 atoms): 35 to 54 s each on 16 vCPUs (AMD EPYC).", "RPA+ single point on r²SCAN's orbitals, in the DFT code, 2 runs (97 atoms): 1,747 to 2,055 s each on 32 vCPUs (AMD EPYC).", "RPA+ single point on HSE06's orbitals, in the DFT code, 2 runs (97 atoms): 2,301 to 2,406 s each on 32 vCPUs (AMD EPYC)."]}